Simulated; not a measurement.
{"formula": "Zn2AsBr", "space_group": "I-42d", "property": "orbital make-up of the electronic states", "method": {"name": "r²SCAN+rVV10, with Löwdin's projections of the states", "program": "our DFT code", "known_error": "In our tests on 61 crystals, our DFT code and VASP agreed within 0.05 eV on a centre and 1 point on a share nine times in ten, but another choice of orbitals often changes a share by 10 to 60% of itself, and typically moves a centre by 0.1 eV, or by 0.3 for an early metal's d and 0.7 for a metal's p."}, "notes": ["Our DFT code projects the states on free atoms' orbitals, made orthogonal by Löwdin's method, and our own script averages over energy, so counts and shares are approximate.", "A shell's centre is the mean energy of the middle 80% of its filled states, over all its element's atoms, and its marks are the means around their 10% and 90% points. Its count includes its share of the bonds, so a formally empty shell has one too.", "In our tests against measurement (in arXiv:1505.05245 and arXiv:2007.11150), r²SCAN put the d states of Zn and Cd 1.6 to 3.2 eV too high.", "Energies are from the valence-band top, and states are counted down to −17 eV. A shell may have gaps between its marks, so its centre is a mean and needn't be a level. Weight in a distant band can pull a mark far out, and the centre too.", "The shares of the highest filled and the lowest empty state are means over any states that are degenerate with them. Those within 0.3 eV can differ, since a flatter band nearby can outweigh that state.", "These states are calculated without spin–orbit coupling, which would split Br 4p.", "The remaining notes are on the crystal's structure and ground state.", "The gap in r²SCAN+rVV10 is typically 20 to 30% too narrow, by our tests."], "caution": "Some of these results are doubtful; see the notes after them.", "values": {"filled_shells": {"Zn 3d": {"electrons_per_atom": 10.0, "centre_eV": -6.41, "lower_mark_eV": -6.6, "upper_mark_eV": -6.0}, "As 4s": {"electrons_per_atom": 1.8, "centre_eV": -10.15, "lower_mark_eV": -10.7, "upper_mark_eV": -5.6}, "As 4p": {"electrons_per_atom": 4.7, "centre_eV": -1.65, "lower_mark_eV": -5.2, "upper_mark_eV": -0.3}, "Br 4p": {"electrons_per_atom": 5.6, "centre_eV": -3.63, "lower_mark_eV": -5.4, "upper_mark_eV": -1.7}}, "shares_within_0.3_eV_of_the_valence_band_top_percent": {"As 4p": 77, "Br 4p": 11, "Zn 3d": 5, "the rest": 8}, "shares_within_0.3_eV_of_the_conduction_band_bottom_percent": {"As 4s": 23, "As 4p": 5, "Br 4p": 2, "Zn 3d": 1, "the rest": 69}, "shares_of_the_highest_filled_state_percent": {"As 4p": 71, "Br 4p": 16, "Zn 3d": 5, "the rest": 7}, "shares_of_the_lowest_empty_state_percent": {"As 4s": 26, "Zn 3d": 1, "the rest": 74}}, "structure": {"cell": {"a": 5.756, "c": 11.805}, "sites": [["Zn", "8d", 0.1973, 0.25, 0.125], ["As", "4a", 0, 0, 0], ["Br", "4b", 0, 0, 0.5]], "relaxed_in": "r²SCAN+rVV10", "starting_structure": "a calculated one from the Alexandria database"}, "ground_state": {"method": "r²SCAN+rVV10", "program": "our DFT code", "energy_above_hull_meV_per_atom": 17, "magnetic_order": "none"}, "notes_on_the_results": {"notes": ["The rest of the states lies in shells that aren't named, such as most elements' outer s, or in no orbital, as between the atoms. At the conduction-band bottom it is so large that the named shells are a poor description. Most metals' empty p shells aren't projected on, so their neighbours' counts and shares take in part of that weight."]}, "run_times": {"this_property": ["Our DFT code, r²SCAN+rVV10 single point with density of states (8 atoms, 5×5×5 k-mesh, 11×11×11 k-mesh for the density of states): 11 s on 16 vCPUs (AMD EPYC)."]}}